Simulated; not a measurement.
{"formula": "Y3Mg3Pt2Au", "space_group": "P-62m", "property": "Bader charges", "method": {"name": "r²SCAN, with Bader's analysis of the density", "program": "our DFT code", "known_error": "In our tests on over 100 crystals, our DFT code's and VASP's mean charges of an element differed by 0.01 e in the median, and by about 0.3 e at most, in perchlorates, where our DFT code's match a calculation with all the electrons."}, "notes": ["A Bader charge is not an oxidation state: in a salt it's usually smaller, and in an alloy it also counts how the atoms share the space.", "Our own script averages the atoms' charges, and gives any maximum of the density on a bond between two like atoms of a non-metal or metalloid to those atoms.", "Electrons between the atoms, as in an electride, count as an atom's unless the density has a maximum there.", "The values leave out spin–orbit coupling."], "structure": {"cell": {"a": 7.437, "c": 4.061}, "sites": [["Y", "3f", 0.4159, 0, 0], ["Mg", "3g", 0.7505, 0, 0.5], ["Pt", "2d", "1/3", "2/3", 0.5], ["Au", "1a", 0, 0, 0]], "relaxed_in": "r²SCAN", "starting_structure": "a calculated one from the Open Quantum Materials Database"}, "values": {"mean_charges_e": {"Y": 1.66, "Mg": 1.42, "Pt": -2.97, "Au": -3.31}, "mean_basin_volumes_Å3": {"Y": 16.5, "Mg": 7.4, "Pt": 39.5, "Au": 43.9}}, "ground_state": {"method": "r²SCAN", "program": "our DFT code", "energy_above_hull_meV_per_atom": 10, "magnetic_order": "none"}, "run_times": {"this_property": ["Our DFT code, r²SCAN single point with Bader charges (9 atoms, 588 k-points): 27 s on 4 vCPUs (AMD EPYC)."]}}